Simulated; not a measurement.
{"formula": "Ca4La2Sb3O2", "space_group": "I4/mmm", "property": "relaxed structure and formation energy", "method": {"name": "r²SCAN+rVV10", "program": "dft"}, "notes": ["A learned potential took the relaxation's first steps, and DFT finished it. No distortion of lower symmetry was looked for, except any that an order of spins or orbitals brings, so the crystal may be unstable against one.", "The values with spin–orbit coupling rest on a further run, with no atom moved. All the others leave it out.", "The hull is built from a list of measured and predicted phases of these elements, in the same method. Most of those were relaxed by a learned potential and then loosely by DFT, which in a few left the potential's cell as it was.", "The states at the Fermi level are averaged over about 0.1 eV.", "A label such as Sb1 counts that element's sites, in the structure's order.", "The formation energy is relative to fcc Ca, double hcp La, rhombohedral Sb and O₂ molecules.", "Our list of phases has no other structure of this formula, so none was compared."], "values": {"formation_energy_eV_per_atom": -2.044, "energy_above_hull_meV_per_atom": 18, "cohesive_energy_eV_per_atom": 4.9, "band_gap_eV": 0.0, "states_at_fermi_level_per_eV_per_atom": 0.27, "unenhanced_sommerfeld_coefficient_mJ_per_K2_per_mol_of_atoms": 0.64, "density_g_per_cm3": 4.88, "volume_Å3_per_atom": 25.82, "magnetic_order": "none", "formation_energy_with_spin_orbit_eV_per_atom": -2.045, "band_gap_with_spin_orbit_eV": 0.0, "states_at_fermi_level_with_spin_orbit_per_eV_per_atom": 0.27, "dimensions_of_bonding": 3, "is_polar": false, "nearest_neighbours_Å": {"La–O": 2.36, "Ca–O": 2.4, "Ca–Sb": 3.15, "La–Sb": 3.36}, "neighbours": {"Ca": "2 O at 2.40 Å (158° apart), 4 Sb (2 at 3.15 and 2 at 3.36 Å) and 4 Ca at 3.33 Å", "La": "1 O at 2.36 Å and 5 Sb (4 at 3.36 and 1 at 3.40 Å)", "Sb1": "8 Ca at 3.15 Å [distorted cube]", "Sb2": "5 La (4 at 3.36 and 1 at 3.40 Å) and 4 Ca at 3.36 Å", "O": "1 La at 2.36 Å and 4 Ca at 2.40 Å [OLaCa₄ square pyramid]"}, "shortest_distances_of_other_pairs_Å": {"Ca–La": 3.67}, "lowest_mixture_of_other_formulas": [{"formula": "Ca4Sb2O", "space_group": "I4/mmm", "share_of_atoms": 0.609, "formation_energy_eV_per_atom": -1.881, "structure_is_from": "the Materials Project"}, {"formula": "La9Sb5O5", "space_group": "P4/n", "share_of_atoms": 0.3, "formation_energy_eV_per_atom": -2.494, "structure_is_from": "the Materials Project"}, {"formula": "La2Sb", "space_group": "I4/mmm", "share_of_atoms": 0.059, "formation_energy_eV_per_atom": -1.091, "structure_is_from": "the Materials Project"}, {"formula": "CaO", "space_group": "Fm-3m", "share_of_atoms": 0.032, "formation_energy_eV_per_atom": -3.28, "structure_is_from": "the Materials Project"}], "energy_above_that_mixture_meV_per_atom": 18}, "structure": {"cell": {"a": 4.71, "c": 25.605}, "sites": [["Ca", "8g", 0, 0.5, 0.0817], ["La", "4e", 0, 0, 0.3081], ["Sb", "2a", 0, 0, 0], ["Sb", "4e", 0, 0, 0.1754], ["O", "4e", 0, 0, 0.4001]], "relaxed_in": "r²SCAN+rVV10", "before_relaxation": {"source": "a calculated one from the Alexandria database", "space_group": "I4/mmm", "cell": {"a": 4.749, "c": 25.773}, "sites": [["Ca", "8g", 0, 0.5, 0.0819], ["La", "4e", 0, 0, 0.308], ["Sb", "2a", 0, 0, 0], ["Sb", "4e", 0, 0, 0.176], ["O", "4e", 0, 0, 0.3995]]}}, "notes_on_the_results": {"notes": ["No moments survive from a start with parallel spins."], "on_the_method": {"known_error": "On compounds with a large volume per atom in our tests, it missed measured formation enthalpies by 0.06 eV per atom and volumes by 1.7% on average. Its competing phases and elements may have used any of our builds. Put on one zero, their energies agreed within 0.13 meV per atom in nine of ten, but about one magnetic run in fifty ended in another state."}}, "run_times": {"relaxation_and_ground_state": ["The learned potential PET-MAD, first guess at the structure, which DFT may not use (11 atoms): 10 s on 4 vCPUs (AMD EPYC).", "r²SCAN+rVV10 single point, 4 runs (11 atoms): from 11 s (128 k-points, light settings) to 22 s (128 k-points, spin-polarised, light settings) on 4 vCPUs (AMD EPYC), summing to 73 s.", "r²SCAN+rVV10 relaxation (11 atoms, 128 k-points, 5 steps): 7 s on 16 vCPUs (AMD EPYC).", "r²SCAN+rVV10 single point with band energies (11 atoms, 144 k-points, bands at 87 k-points): 10 s on 16 vCPUs (AMD EPYC).", "r²SCAN+rVV10 single point with density of states (11 atoms, 72 k-points, 576-point k-mesh for the density of states): 10 s on 16 vCPUs (AMD EPYC).", "r²SCAN+rVV10+SOC single point with density of states (11 atoms, 72 k-points, 576-point k-mesh for the density of states): 28 s on 16 vCPUs (AMD EPYC).", "Together these used 20 vCPU-minutes."]}}